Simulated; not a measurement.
{"formula": "Sr2FeSnO6", "space_group": "P4/mmm", "property": "relaxed structure and formation energy", "method": {"name": "r²SCAN+U (U = 2.5 eV on Fe)", "program": "dft", "known_error": "On oxides and halides with a U in our tests, it missed measured formation enthalpies by 0.03 eV per atom and volumes by 1% on average. Its competing phases and elements may have used any of our builds. Put on one zero, their energies agreed within 0.13 meV per atom in nine of ten, but about one magnetic run in fifty ended in another state."}, "notes": ["A learned potential took the relaxation's first steps, and DFT finished it. No distortion of lower symmetry was looked for, except any that an order of spins or orbitals brings, so the crystal may be unstable against one.", "The values with spin–orbit coupling rest on a further run, with no atom moved and the spins started along c. All the others leave it out.", "The hull is built from a list of measured and predicted phases of these elements, in the same method. Most of those were relaxed by a learned potential and then loosely by DFT, which in a few left the potential's cell as it was.", "The energies of the metals with a U, and of O₂, F₂ and Cl₂, each have a shift that is fitted to measured formation enthalpies.", "The states at the Fermi level are averaged over about 0.1 eV.", "A label such as O1 counts that element's sites, in the structure's order.", "The formation energy is relative to fcc Sr (ferromagnetic in r²SCAN, unlike the real metal; the moments lower that metal by about 8 meV per Sr atom), Fe's fitted energy, grey Sn and O₂'s fitted energy.", "r²SCAN+U can choose the wrong magnetic order, or give one to a crystal that really has none."], "caution": "Some of these results are doubtful; see the notes after them.", "values": {"formation_energy_eV_per_atom": -2.344, "energy_above_hull_meV_per_atom": 60, "band_gap_eV": 0.0, "states_at_fermi_level_per_eV_per_atom": 0.14, "unenhanced_sommerfeld_coefficient_mJ_per_K2_per_mol_of_atoms": 0.34, "density_g_per_cm3": 5.94, "volume_Å3_per_atom": 12.47, "magnetic_order": "ferromagnetic", "kind_of_order_is_decided_in_this_method": true, "net_moment_μB_per_formula_unit": 4.0, "formation_energy_with_spin_orbit_eV_per_atom": -2.341, "band_gap_with_spin_orbit_eV": 0.0, "states_at_fermi_level_with_spin_orbit_per_eV_per_atom": 0.14, "dimensions_of_bonding": 3, "is_polar": false, "nearest_neighbours_Å": {"Fe–O": 1.93, "Sn–O": 1.99, "Sr–O": 2.8}, "neighbours": {"Sr": "12 O (4 at 2.80 and 8 at 2.81 Å) [SrO₁₂ cuboctahedron]", "Fe": "6 O (4 at 1.93 and 2 at 1.99 Å) [FeO₆ octahedron]", "Sn": "6 O (2 at 1.99 and 4 at 2.03 Å) [SnO₆ octahedron]", "O1": "2 Fe at 1.99 Å (180° apart) and 4 Sr at 2.80 Å", "O2": "2 Sn at 1.99 Å (180° apart) and 4 Sr at 2.80 Å", "O3": "1 Fe at 1.93 Å, 1 Sn at 2.03 Å (Fe–O–Sn 180°) and 4 Sr at 2.81 Å"}, "shortest_distances_of_other_pairs_Å": {"Sr–Fe": 3.43, "Sr–Sn": 3.43, "Sr–Sr": 3.96, "Fe–Sn": 3.96, "Fe–Fe": 3.98, "Sn–Sn": 3.98}, "lowest_mixture_of_other_formulas": [{"formula": "SrFeO3", "space_group": "Pm-3m", "share_of_atoms": 0.5, "formation_energy_eV_per_atom": -2.236, "structure_is_from": "the Materials Project"}, {"formula": "SrSnO3", "space_group": "Pnma", "share_of_atoms": 0.5, "formation_energy_eV_per_atom": -2.571, "structure_is_from": "the Materials Project"}], "energy_above_that_mixture_meV_per_atom": 60}, "structure": {"cell": {"a": 5.595, "c": 3.982}, "sites": [["Sr", "2e", 0, 0.5, 0.5], ["Fe", "1a", 0, 0, 0], ["Sn", "1c", 0.5, 0.5, 0], ["O", "1b", 0, 0, 0.5], ["O", "1d", 0.5, 0.5, 0.5], ["O", "4j", 0.2433, 0.2433, 0]], "relaxed_in": "r²SCAN+U (U = 2.5 eV on Fe)", "before_relaxation": {"source": "a calculated one from the Alexandria database", "space_group": "P4/mmm", "cell": {"a": 5.689, "c": 4.043}, "sites": [["Sr", "2e", 0, 0.5, 0.5], ["Fe", "1a", 0, 0, 0], ["Sn", "1c", 0.5, 0.5, 0], ["O", "1b", 0, 0, 0.5], ["O", "1d", 0.5, 0.5, 0.5], ["O", "4j", 0.2448, 0.2448, 0]]}}, "notes_on_the_results": {"notes": ["Through its 12 O, Sr shares faces with 6 Sr, 4 Fe and 4 Sn, and corners with 12 Sr. Through its 6 O, Fe shares faces with 8 Sr, and corners with 2 Fe (Fe–O–Fe 180°) and 4 Sn. Through its 6 O, Sn shares faces with 8 Sr, and corners with 4 Fe and 2 Sn (Sn–O–Sn 180°).", "Another structure of this formula, one from the Materials Project in space group Cmmm, lies 19 meV per atom below the crystal. That structure has a formation energy of −2.362 eV per atom and 12.5 Å³ per atom, and is listed with 20 atoms in its primitive cell. On its own mesh of k-points, that structure's gap is zero in r²SCAN+U (a full calculation may find another magnetic order, and a gap that differs by about 1 eV).", "The Fe ions lie on a symmetry axis and, by a rough count from the net moment, may have their d level partly filled, and no run started from a Jahn–Teller distortion that alternates from ion to ion. So r²SCAN+U could have missed a gap that needs such a distortion, or an order of the orbitals or charges.", "Occupations of the d shells' natural orbitals, out of 1 for each spin, with U = 2.5 eV on Fe: Fe, majority 1.00 × 3, 0.90, 0.87 and minority 0.30, 0.28, 0.15 × 3.", "The electrons with a U may settle in several states, and this is the lowest that a search found in this cell.", "The crystal comes out as a metal with its U, which suits insulators: a U favours moments, and an order of charges or orbitals that would open a gap can be missed."]}, "run_times": {"relaxation_and_ground_state": ["The learned potential PET-OMat, first guess at the structure, which DFT may not use (10 atoms): 11 s on 4 vCPUs (AMD EPYC).", "r²SCAN+U single point, 17 runs (spin-polarised): from 7 s (10 atoms, 48 k-points, light settings) to 23 s (10 atoms, 686 k-points) on 4 vCPUs (AMD EPYC), summing to 3.2 min.", "r²SCAN+U single point, 6 runs (spin-polarised): from 6 s (20 atoms, 126 k-points, light settings) to 70 s (40 atoms, 224 k-points) on 16 vCPUs (AMD EPYC), summing to 2.5 min.", "r²SCAN+U search for the lowest filling of the orbitals, 2 runs (10 atoms, 36 k-points, spin-polarised, light settings): 7 to 8 s each on 4 vCPUs (AMD EPYC).", "r²SCAN+U relaxation, 5 runs (spin-polarised): from 12 s (10 atoms, 300 k-points, 5 steps) to 84 s (40 atoms, 224 k-points, 4 steps) on 16 vCPUs (AMD EPYC), summing to 3.1 min.", "r²SCAN+U single point (10 atoms, 216 k-points, light settings): 10 s on 4 vCPUs (AMD EPYC).", "r²SCAN+U single point with band energies, 2 runs (10 atoms, 896 k-points, spin-polarised): 12 s (bands at 27 k-points) and 20 s (bands at 183 k-points) on 16 vCPUs (AMD EPYC).", "r²SCAN+U single point with density of states (10 atoms, 250 k-points, 2,000-point k-mesh for the density of states, spin-polarised): 14 s on 16 vCPUs (AMD EPYC).", "r²SCAN+U+SOC single point with density of states (10 atoms, 250 k-points, 2,000-point k-mesh for the density of states): 35 s on 16 vCPUs (AMD EPYC).", "Together these used 2.1 vCPU-hours."]}}